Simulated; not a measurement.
{"step": "SiH2F2* → SiH2F* + F*", "face": "CoSi(100)", "about": "Part of a network of reactions for the thermal atomic layer deposition of CoSi on itself. The slab was cut from the crystal at rev-vdW-DF2's lattice (a = 4.419 Å), and is 7.5 Å thick, with its lowest 50% of atoms held and Co and Si outermost. In rev-vdW-DF2 it had the lowest surface energy, by only 1 to 3%, of 29 endings of 6 low-index faces that aren't polar, each in its smallest cell, at chemical potentials midway between those of the film's equilibria with its two neighbouring solids. In rev-vdW-DF2's tests of this slab with Cl, CO and an adatom, a finer k-mesh than the energies' moved an energy of adsorption by up to 0.008 eV (0.5%), a wider cell (where the site was the same) by 0.005 eV (0.3%), and more held layers by 0.01 eV (0.7%), where the percentages are of those energies' mean size. The clean slab has no moment in rev-vdW-DF2, but r²SCAN+rVV10 has a magnetic state that is 20 meV an atom lower, which isn't used.", "method": "Plane-wave PAW DFT in our DFT code. rev-vdW-DF2 made the structures and vibrations, from starts that learned potentials proposed, and r²SCAN+rVV10, optB88-vdW and RPBE are single points on those structures. optB88-vdW is close kin to rev-vdW-DF2, so their agreement shows little, and RPBE has no dispersion, so it binds large fragments too weakly. A star marks what is adsorbed. Each fragment is alone in its cell on a clean face, where a film that grows is crowded and rough. Energies are electronic, with no zero-point energy unless they say so. The slab is Co48Si48, with its lowest 48 atoms held, in a cell of 1.17 nm² by 25 Å, with a dipole correction. Its k-mesh is 2×2 shifted for structures and 3×3 for energies, which are extrapolated from a Gaussian smearing of 0.2 eV. Each energy had a search for lower electronic states. rev-vdW-DF2's also tested for a magnet, and the other methods have spin only where it found one. Wavenumbers are with the slab held still, so by the reduced mass the stretch of a bond to one of its atoms is too low, by up to about half where that atom is much the lighter. Reactants and products are each at their lowest found, and apart, from runs that aren't among those timed here. For a metal complex that any cycle doses, a whole silane, H2, O2, O3 and N2O, that is only among the forms in which it lands from the gas. Free molecules and solids were relaxed in rev-vdW-DF2 too, in cells and meshes of their own, and each method has one cutoff for them and the slab. Atoms count as bonded within 1.22 times the sum of their covalent radii plus 0.1 Å, and hollows of different stacking aren't told apart.", "search": "The learned potential PET-MAD began 18 scans and 40 guesses with the bonds half made, and refined the lowest, which it also tried at 24 other places. Another learned potential climbed from 32 copies of the lowest tops. DFT tried 1 of the lowest paths, and a lower one may exist. Moves between sites and conformers are taken to be faster than the step. One calculator jumped between all these structures, which is the likely cause of any warning on its trajectory's energy.", "known_errors": ["Against 15 barriers of small molecules on Ru, Rh, Ir and NiAl, derived from measurements (three are those of functionals that match molecular beams, one of them RPBE), the mean absolute error was 0.41 eV (46% of the mean size) in rev-vdW-DF2, 0.50 (55%) in r²SCAN+rVV10, 0.35 (39%) in optB88-vdW and 0.16 (18%) in RPBE. On average rev-vdW-DF2 put the 7 from the gas 0.56 eV (77%) too low, the 5 splittings on the surface 0.29 eV (31%) too low and the 3 recombinations 0.28 eV (22%) too high. In rev-vdW-DF2, 29 differences between them of over 0.2 eV (0.87 on average) were 58% off, and 86% had the right sign. So rev-vdW-DF2 missed our pass mark (0.2 eV and 25%, with differences under 50% off and 85% right in sign). RPBE met it. Trends between faces are barely tested. No measured case had a halogen, a precursor or a large ligand, or was on Mo or a silicide.", "A random 162 steps were searched again on PET-MAD alone, about three times as hard and from another seed. In rev-vdW-DF2 its top was over 0.1 eV lower (about 14% of a typical barrier) in 24, and that much higher in 11. Only 10 of the lower ones were converged saddles that lead to the products, and those were at most 0.5 eV lower.", "As a test of the program alone, VASP made r²SCAN+rVV10 single points on the same structures for 1099 steps of smaller fragments without spin. Its barriers differed from our DFT code's by a mean 0.004 eV (0.6% of their mean size), and by at most 0.03."], "outcome": "The top is a saddle that was converged on DFT's forces, with a negative curvature along its mode. DFT relaxations from its two sides gave the structures before and after it. Those could stop at 0.05 eV/Å, so either may be a shelf and no true minimum.", "top_above_the_reactants_eV": {"rev-vdW-DF2": 0.47, "r²SCAN+rVV10": 0.44, "optB88-vdW": 0.52, "RPBE": 0.64, "range": "0.20 eV, 39% of their mean size (0.08 eV without RPBE)"}, "top_above_the_free_molecule_eV": {"rev-vdW-DF2": -0.74, "r²SCAN+rVV10": -1.01, "optB88-vdW": -0.63, "RPBE": -0.02, "range": "0.99 eV, 165% of their mean size (0.38 eV without RPBE)", "signs": "too near zero to tell"}, "reaction_energy_eV": {"rev-vdW-DF2": 0.13, "r²SCAN+rVV10": 0.03, "optB88-vdW": 0.21, "RPBE": 0.23, "range": "0.20 eV, 133% of their mean size (0.18 eV without RPBE)", "signs": "too near zero to tell"}, "rates": {"about": "By transition-state theory, at kT/h over the highest in free energy of the top and the two sides, with no tunnelling, diffusion or count of equivalent paths. Where two fragments meet, a constant is per site, and is to be multiplied by both coverages. The adsorbate's atoms vibrate harmonically on a rigid slab, with imaginary modes and those under 50 cm⁻¹ raised to that, which understates the entropy of what is loosely bound.", "°C": [200, 300, 400], "forward": {"rev-vdW-DF2_zero_point_change_to_the_top_eV": -0.03, "rev-vdW-DF2_prefactor_over_the_top_at_300_°C_per_s": "1.1e+12", "log10_rate_constant_per_s": {"rev-vdW-DF2": [7.3, 8.2, 8.8], "r²SCAN+rVV10": [7.7, 8.5, 9.0], "optB88-vdW": [6.8, 7.7, 8.4], "RPBE": [5.6, 6.7, 7.5], "range": [2.1, 1.8, 1.5], "range_without_RPBE": [0.9, 0.8, 0.6]}}, "backward": {"rev-vdW-DF2_zero_point_change_to_the_top_eV": 0.0, "rev-vdW-DF2_prefactor_over_the_top_at_300_°C_per_s": "3.4e+12", "log10_rate_constant_per_s": {"rev-vdW-DF2": [8.9, 9.5, 10.0], "r²SCAN+rVV10": [8.2, 9.0, 9.5], "optB88-vdW": [9.2, 9.8, 10.2], "RPBE": [8.1, 8.9, 9.5], "range": [1.1, 0.9, 0.7], "range_without_RPBE": [1.0, 0.8, 0.7]}}, "from_the_gas": {"about": "Of an ideal gas that is trapped at every collision, and then either leaves or takes this step, on 15 sites a nm².", "collisions_per_site_and_s_at_10_Pa": [9800.0, 8900.0, 8200.0], "log10_chance_per_collision": {"rev-vdW-DF2": [0.0, 0.0, 0.0], "r²SCAN+rVV10": [0.0, 0.0, 0.0], "optB88-vdW": [0.0, 0.0, -0.1], "RPBE": [-4.1, -4.1, -4.0], "range": [4.1, 4.1, 4.0], "range_without_RPBE": [0.0, 0.0, 0.1]}}}, "in_rev-vdW-DF2": {"apart": {"SiH2F2*": "Si to 1 Co; H to 1 Co", "F*": "F to 1 Si", "SiH2F*": "Si to 2 Co and 2 Si; H to 1 Co"}, "along_the_path": {"before": {"eV_against_the_top_on_the_structures_mesh": -0.39, "parting_F1–Si2_Å": 1.63, "bonded": "Si to 1 Co; H to 1 Co"}, "top": {"eV_against_the_top_on_the_structures_mesh": 0.0, "parting_F1–Si2_Å": 2.3, "bonded": "F to 1 Si; Si to 2 Co and 1 Si; H to 1 Co"}, "after": {"eV_against_the_top_on_the_structures_mesh": -0.14, "parting_F1–Si2_Å": 2.85, "bonded": "F to 1 Si; Si to 2 Co and 2 Si; H to 1 Co"}}, "at_the_top": {"bonds_to_the_slab_Å": {"F1–Si(s)": [1.71], "Si2–Co(s)": [2.17, 2.86], "Si2–Si(s)": [2.8], "H4–Co(s)": [1.55]}, "own_bonds_Å": {"Si2–H3": 1.49, "Si2–H4": 1.77, "Si2–F5": 1.61}, "bader_charge_e": -0.61, "bader_charges_e": {"F1": -0.88, "Si2": 2.1, "H3": -0.62, "H4": -0.35, "F5": -0.86}, "work_function_eV": {"clean": 4.79, "with_it": 4.99}, "d_band_centre_of_the_bonded_atoms_when_clean_eV": -1.2, "largest_move_of_a_slab_atom_Å": 0.16, "wavenumbers_cm-1": "23i 81 110 125 195 210 311 469 507 683 823 834 928 1734 2161", "structure_Å": "F1 0.00 0.00 1.73; Si2 -2.23 -0.56 1.71; H3 -2.24 0.68 2.51; H4 -3.97 -0.86 1.57; F5 -1.79 -1.74 2.71; Si(s) 0.48 0.16 0.09; Co(s) -1.18 -1.39 -0.82; Si(s) -2.20 0.83 -0.72; Co(s) -3.61 -0.87 0.06"}}, "doubts": ["Some of these results are doubtful; see the notes after them."], "notes_on_the_results": {"doubts": ["On PET-MAD the molecule broke as it landed in 23 of 112 tries, so it probably also has a faster way to split than this one."]}, "run_times": ["a search for a fragment's poses with the learned potential PET-MAD (101 atoms): 843 s on 16 vCPUs (AMD EPYC).", "a search for a step's saddles with the learned potential PET-MAD (101 atoms): 1,144 s on 16 vCPUs (Intel Xeon).", "rev-vdW-DF2 search for a saddle and its ends in our DFT code, with the learned potential PET-MAD choosing the steps (101 atoms): 467 s on 16 vCPUs (Intel Xeon).", "rev-vdW-DF2 relaxation of a slab in our DFT code (96 atoms): 26 s on 16 vCPUs (AMD EPYC).", "rev-vdW-DF2 single point on a slab in our DFT code, with a search for lower electronic states, 3 runs (96 to 101 atoms): 18 to 449 s each on 16 vCPUs (AMD EPYC).", "r²SCAN+rVV10 single point on a slab in our DFT code, with a search for lower electronic states, 2 runs (96 to 101 atoms): 173 to 438 s each on 16 vCPUs (AMD EPYC, Intel Xeon).", "optB88-vdW single point on a slab in our DFT code, with a search for lower electronic states, 2 runs (96 to 101 atoms): 42 to 61 s each on 16 vCPUs (AMD EPYC, Intel Xeon).", "RPBE single point on a slab in our DFT code, with a search for lower electronic states, 2 runs (96 to 101 atoms): 36 to 50 s each on 16 vCPUs (AMD EPYC, Intel Xeon).", "searches for saddles and their ends with a learned potential, and not DFT (101 atoms): 7 s on one shared H100.", "rev-vdW-DF2 force constants of an adsorbate by finite differences in our DFT code (101 atoms): 368 s on 16 vCPUs (AMD EPYC)."]}